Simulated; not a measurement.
{"formula": "SiC", "space_group": "F-43m", "property": "a dopant's or impurity's charge states, levels and formation energy", "of": {"defect": "Cu on Si's site"}, "series": ["Guests on Si's site in SiC (F-43m)", "Cu on Si's site in different crystals"], "results": {"r²SCAN": {"method": {"name": "r²SCAN supercell at one k-point, searched from several starting structures in PBEsol, corrected for its size, and set against HSE06's band edges, with the energies of the states that are stable or nearly so from a larger supercell of 144 atoms", "program": "VASP 6.6.1 for the supercells and the alignment of the band edges, and our DFT code for the host's permittivities, gap in HSE06 and competing phases, with our own scripts for the search, the relaxations and the size correction", "known_error": "As it's run here, against 45 measured levels of 3d metals on a site (19 in Si or Ge), this method was 0.21 eV off on average, or 17% of the gap (101% at worst), and mostly too high, where guessing mid-gap is 24% off. Any that it didn't find in the gap (8) count as at its edge. That missed our pass mark, since it often mistook the change from one guest to another. As it's run here, 30 levels of 3d metals were 0.19 eV from measured ones on average, or 22% of their mean depth, and mostly too high. Any that it didn't find in the gap (1) count as at its edge. The tests of the method as it's run here weren't blind: the calculation, and our rules for which values count, were refined after results on those cases had been seen, though nothing was fitted to them. With earlier builds and no larger supercell, a blind test passed our mark on 28 levels of Ti to Cu, nearly all in tetrahedral semiconductors, whose depths were 0.18 eV from measured ones on average (21% of the mean depth), though both in gaps of over 3.5 eV were 0.8 eV too high. Formation energies were checked only for 8 interstitial 3d metals in Si, and were 0.43 eV (16%) from measured ones on average, and mostly too low.", "formation_energies": "They are VASP's, all lowered by 0.03 eV, which is our DFT code's difference from it on single points at a charge of 0, each with its own elements. That is because VASP's PAW files here are lighter."}, "values": {"host_band_gap_in_HSE06_eV": 2.23, "stable_charges": [0, -1, -2], "further_charges_may_be_stable": true, "transition_levels": [{"charges": "0/-1", "above_valence_band_eV": 1.59, "below_conduction_band_eV": 0.64}, {"charges": "-1/-2", "above_valence_band_eV": 2.2, "below_conduction_band_eV": 0.03}], "formation_energy_with_fermi_level_at_valence_band_top_eV": {"0": 4.62, "-1": 6.21, "-2": 8.41, "-3": 11.32}, "formation_energy_with_fermi_level_in_mid_gap_eV": 4.62, "growth_for_these_energies": {"favours_the_defect": "most", "chemical_potentials_from_elements_at_0_K_eV": {"Cu": 0.0, "Si": -0.59}, "in_equilibrium_with": ["elemental C", "elemental Cu"]}, "unpaired_electrons": {"0": 3, "-1": 2, "-2": 1}, "capture_of_a_carrier": {"charge_before": -1, "captures": "hole", "zero_phonon_line_eV": 1.59, "relaxation_energy_eV": 0.23, "mean_phonon_energy_meV": 77, "huang_rhys_factor": 3.0, "classical_barrier_to_nonradiative_capture_eV": 1.98, "emission_peak_if_radiative_eV": 1.36, "emission_width_at_300_K_eV": 0.33}}, "bader_charges": {"method": "Bader's partition of r²SCAN's density in our DFT code, on VASP's structures and spins, in units of e. They are usually much smaller than formal charges.", "by_the_cell's_charge": {"0": {"guest": 0.69, "atom_that_it_replaces": 2.89, "nearest_neighbours": [{"element": "C", "count": 4, "mean_charge": -2.41, "in_the_perfect_crystal": -2.89}]}, "−1": {"guest": 0.67, "atom_that_it_replaces": 2.89, "nearest_neighbours": [{"element": "C", "count": 4, "mean_charge": -2.54, "in_the_perfect_crystal": -2.89}]}, "−2": {"guest": 0.61, "atom_that_it_replaces": 2.89, "nearest_neighbours": [{"element": "C", "count": 4, "mean_charge": -2.67, "in_the_perfect_crystal": -2.89}]}}}, "second_code": {"method": "Our DFT code repeated the stable states in r²SCAN as single points on VASP's structures and spins, with its own PAW files and its own energies of the elements. It then searched each for a lower electronic state, with the spin free and the atoms held. The structures, the band edges, any change in a larger supercell and any hydrogen-like estimate are taken from the first calculation, so those aren't checked.", "levels_above_valence_band": {"(0/−1)": {"VASP_eV": 1.59, "dft_eV": 1.57, "difference_as_percent_of_the_gap": -0.6}, "(−1/−2)": {"VASP_eV": 2.2, "dft_eV": 2.19, "difference_as_percent_of_the_gap": -0.4}}, "formation_energy_from_the_elements_in_mid_gap": {"VASP_eV": 5.24, "dft_eV": 5.21, "difference_as_percent": -0.5}, "search_by_charge": {"0": "It found no state more than 0.05 eV lower.", "−1": "It found no state more than 0.05 eV lower.", "−2": "It found no state more than 0.05 eV lower."}}}, "HSE06": {"method": {"name": "HSE06 supercell at one k-point, with the atoms relaxed from where r²SCAN left them after a search in PBEsol, and from its own state with a further hole, and corrected for its size, with r²SCAN's changes of energy in a larger supercell of 144 atoms", "program": "Our DFT code, after the semilocal runs in VASP 6.6.1, with our own scripts for the search, the relaxations and the size correction", "known_error": "As it's run here, against 45 measured levels of 3d metals on a site (19 in Si or Ge), this method was 0.18 eV off on average, or 16% of the gap (101% at worst), where guessing mid-gap is 24% off. Any that it didn't find in the gap (7) count as at its edge. That missed our pass mark, since it often mistook the change from one guest to another. As it's run here, 30 levels of 3d metals were 0.18 eV from measured ones on average, or 21% of their mean depth. Any that it didn't find in the gap (5) count as at its edge. The tests of the method as it's run here weren't blind: the calculation, and our rules for which values count, were refined after results on those cases had been seen, though nothing was fitted to them."}, "values": {"host_band_gap_eV": 2.23, "stable_charges": [1, 0, -1, -2], "transition_levels": [{"charges": "+1/0", "above_valence_band_eV": 0.19, "below_conduction_band_eV": 2.04}, {"charges": "0/-1", "above_valence_band_eV": 1.37, "below_conduction_band_eV": 0.85}, {"charges": "-1/-2", "above_valence_band_eV": 1.95, "below_conduction_band_eV": 0.28}], "capture_of_a_carrier": {"charge_before": -1, "captures": "hole", "zero_phonon_line_eV": 1.37, "relaxation_energy_eV": 0.26, "mean_phonon_energy_meV": 77, "huang_rhys_factor": 3.4, "classical_barrier_to_nonradiative_capture_eV": 1.2, "emission_peak_if_radiative_eV": 1.12, "emission_width_at_300_K_eV": 0.35}}}, "DD-RSH-CAM": {"method": {"name": "DD-RSH-CAM supercell at one k-point, with the atoms relaxed from where r²SCAN left them after a search in PBEsol, and from its own state with a further hole, and corrected for its size, with r²SCAN's changes of energy in a larger supercell of 144 atoms", "program": "Our DFT code, after the semilocal runs in VASP 6.6.1, with our own scripts for the search, the relaxations and the size correction", "known_error": "As it's run here, against 42 measured levels of 3d metals on a site (19 in Si or Ge), this method was 0.23 eV off on average, or 19% of the gap (89% at worst), where guessing mid-gap is 24% off. Any that it didn't find in the gap (7) count as at its edge. That missed our pass mark, since it often mistook the change from one guest to another. It gave no value for 3 more. As it's run here, 27 levels of 3d metals were 0.44 eV from measured ones on average, or 51% of their mean depth. We count that as a miss. Any that it didn't find in the gap (7) count as at its edge. It gave no value for 3 more, which may be the harder ones. The tests of the method as it's run here weren't blind: the calculation, and our rules for which values count, were refined after results on those cases had been seen, though nothing was fitted to them."}, "values": {"host_band_gap_eV": 2.44, "stable_charges": [1, 0, -1, -2], "transition_levels": [{"charges": "+1/0", "above_valence_band_eV": 0.29, "below_conduction_band_eV": 2.16}, {"charges": "0/-1", "above_valence_band_eV": 1.31, "below_conduction_band_eV": 1.14}, {"charges": "-1/-2", "above_valence_band_eV": 1.79, "below_conduction_band_eV": 0.65}], "capture_of_a_carrier": {"charge_before": -1, "captures": "hole", "zero_phonon_line_eV": 1.31, "relaxation_energy_eV": 0.33, "mean_phonon_energy_meV": 72, "huang_rhys_factor": 4.6, "classical_barrier_to_nonradiative_capture_eV": 0.73, "emission_peak_if_radiative_eV": 0.98, "emission_width_at_300_K_eV": 0.38}}}}, "agreement": "The functionals r²SCAN, HSE06 and DD-RSH-CAM agree that this defect can turn negative (an acceptor level), but not on whether it can also turn positive (a donor level): in r²SCAN it is stable at a charge of 0, −1 and −2; in HSE06 and DD-RSH-CAM at +1, 0, −1 and −2. A level counts here however deep it is, and needn't dope the crystal. In r²SCAN a state at a disputed charge isn't counted, so that difference may not be real. Further charges may be stable in r²SCAN. Of the levels that can be compared, (−1/−2) differs most: r²SCAN, HSE06 and DD-RSH-CAM put it 99%, 87% and 73% of the way up their gaps, and differ by 26% of the gap. These results aren't independent: the hybrids start from r²SCAN's structures and spins, from each other's, or from their own with a further hole, and try no other charge, and r²SCAN takes HSE06's band edges.", "formation_energy_from_the_elements_in_mid_gap": {"about": "The guest comes from its element at 0 K, and any atom that it replaces returns to its own, so no compound limits their chemical potentials. The Fermi level is in the middle of HSE06's gap, and each method has its own lowest charge there. The elements have r²SCAN's structures and magnetic orders in each method, but for weak moments and moves worth under 0.05 eV, and any change that r²SCAN found in a larger supercell is added in each, unless the notes on HSE06 say otherwise. Unless it's noted otherwise, the r²SCAN and rev-vdW-DF2 values are VASP's, shifted by our DFT code's difference from it on single points in r²SCAN. The HSE06 value comes from the same code and supercells as its levels, with no dispersion forces. The rev-vdW-DF2 value comes from single points in VASP on r²SCAN's structures and spins, at each charge within 0.5 eV of the lowest in r²SCAN. HSE06's and rev-vdW-DF2's formation energies haven't been checked against measurements.", "r²SCAN": {"program": "VASP, shifted towards our DFT code", "charge": 0, "energy_eV": 5.21}, "HSE06": {"program": "our DFT code", "charge": 0, "energy_eV": 5.73, "by_charge_with_fermi_level_at_valence_band_top_eV": {"+1": 5.54, "0": 5.73, "−1": 7.11, "−2": 9.05}}, "rev-vdW-DF2": {"program": "VASP, shifted towards our DFT code", "charge": 0, "energy_eV": 5.18}, "agreement": {"on_the_sign": "they agree", "spread_eV": 0.55, "spread_as_percent_of_the_mean_size": 10}}, "explaining_quantities": {"about": "These are for the first supercell, and the charges that came out stable, except those whose energy is only an estimate. Each functional relaxes from the last one's structure, and stops once it's predicted to gain under 8 meV more (16 in r²SCAN, after its first step), so distances may be a few hundredths of an Å off its own minimum, or still the last one's. One k-point can split bonds that should be equal, by as much as 6% for a soft centre in a narrow gap, and so a splitting of that size doesn't show a real distortion. A guest's move off its site may be false too. Orbitals are Kohn–Sham ones at the supercell's one k-point, which misses the band edges, and count from that functional's own valence-band top with no correction for the cell's charge, so they aren't transition levels. The nearest atoms needn't all be bonded.", "host_band_edges_on_r²SCAN's_structure_with_the_mean_potentials_aligned": {"r²SCAN": {"valence_band_top_eV": 0.0, "conduction_band_bottom_eV": 1.72}, "HSE06": {"valence_band_top_eV": -0.49, "conduction_band_bottom_eV": 1.74}}, "host_static_permittivity_in_r²SCAN_principal_values": [9.9, 9.9, 9.9], "r²SCAN": {"moments_and_shares": "within VASP's atomic spheres", "nearest_atoms_of_the_replaced_atom_Å": {"C": [1.89, 1.89, 1.89, 1.89]}, "by_charge": {"0": {"nearest_atoms_Å": {"C": [2.01, 2.01, 2.01, 2.01]}, "guest_off_its_site_Å": 0.0, "largest_move_of_a_host_atom_Å": 0.13, "the_cell's_moment_μB": 3, "moment_on_the_guest_μB": 0.66, "highest_filled_orbital": {"eV": 0.21, "percent_on_the_guest": 23}, "lowest_empty_orbital": {"eV": 0.95, "percent_on_the_guest": 39}}, "-1": {"no_atom_moved_in_this_functional": true, "nearest_atoms_Å": {"C": [1.98, 1.98, 2.02, 2.02]}, "guest_off_its_site_Å": 0.05, "largest_move_of_a_host_atom_Å": 0.12, "the_cell's_moment_μB": 2, "moment_on_the_guest_μB": 0.54, "highest_filled_orbital": {"eV": 0.87, "percent_on_the_guest": 43}, "lowest_empty_orbital": {"eV": 1.22, "percent_on_the_guest": 45}}, "-2": {"nearest_atoms_Å": {"C": [2.02, 2.02, 2.02, 2.02]}, "guest_off_its_site_Å": 0.0, "largest_move_of_a_host_atom_Å": 0.14, "the_cell's_moment_μB": 1, "moment_on_the_guest_μB": 0.35, "highest_filled_orbital": {"eV": 1.18, "percent_on_the_guest": 48}, "lowest_empty_orbital": {"eV": 1.48, "percent_on_the_guest": 51}}}}, "HSE06": {"moments_and_shares": "Hirshfeld's and Voronoi's, in our DFT code", "nearest_atoms_of_the_replaced_atom_Å": {"C": [1.89, 1.89, 1.89, 1.89]}, "by_charge": {"+1": {"nearest_atoms_Å": {"C": [2.0, 2.0, 2.01, 2.02]}, "guest_off_its_site_Å": 0.01, "largest_move_of_a_host_atom_Å": 0.12, "the_cell's_moment_μB": 2, "moment_on_the_guest_μB": 0.46, "highest_filled_orbital": {"eV": -0.15, "percent_on_the_guest": 11}, "lowest_empty_orbital": {"eV": 0.74, "percent_on_the_guest": 16}}, "0": {"nearest_atoms_Å": {"C": [2.01, 2.01, 2.01, 2.01]}, "guest_off_its_site_Å": 0.01, "largest_move_of_a_host_atom_Å": 0.13, "the_cell's_moment_μB": 3, "moment_on_the_guest_μB": 0.72, "highest_filled_orbital": {"eV": 0.11, "percent_on_the_guest": 9}, "lowest_empty_orbital": {"eV": 1.59, "percent_on_the_guest": 23}}, "-1": {"nearest_atoms_Å": {"C": [1.99, 1.99, 2.03, 2.04]}, "guest_off_its_site_Å": 0.06, "largest_move_of_a_host_atom_Å": 0.14, "the_cell's_moment_μB": 2, "moment_on_the_guest_μB": 0.62, "highest_filled_orbital": {"eV": 0.74, "percent_on_the_guest": 20}, "lowest_empty_orbital": {"eV": 1.9, "percent_on_the_guest": 26}}, "-2": {"nearest_atoms_Å": {"C": [2.01, 2.03, 2.03, 2.04]}, "guest_off_its_site_Å": 0.01, "largest_move_of_a_host_atom_Å": 0.16, "the_cell's_moment_μB": 1, "moment_on_the_guest_μB": 0.48, "highest_filled_orbital": {"eV": 1.0, "percent_on_the_guest": 21}, "lowest_empty_orbital": {"eV": 2.36, "percent_on_the_guest": 39}}}}, "DD-RSH-CAM": {"moments_and_shares": "Hirshfeld's and Voronoi's, in our DFT code", "nearest_atoms_of_the_replaced_atom_Å": {"C": [1.89, 1.89, 1.89, 1.89]}, "by_charge": {"+1": {"nearest_atoms_Å": {"C": [2.02, 2.02, 2.03, 2.05]}, "guest_off_its_site_Å": 0.02, "largest_move_of_a_host_atom_Å": 0.15, "the_cell's_moment_μB": 2, "moment_on_the_guest_μB": 0.46, "highest_filled_orbital": {"eV": -0.19, "percent_on_the_guest": 7}, "lowest_empty_orbital": {"eV": 1.06, "percent_on_the_guest": 13}}, "0": {"nearest_atoms_Å": {"C": [2.02, 2.02, 2.02, 2.03]}, "guest_off_its_site_Å": 0.01, "largest_move_of_a_host_atom_Å": 0.14, "the_cell's_moment_μB": 3, "moment_on_the_guest_μB": 0.72, "highest_filled_orbital": {"eV": 0.04, "percent_on_the_guest": 6}, "lowest_empty_orbital": {"eV": 1.98, "percent_on_the_guest": 20}}, "-1": {"nearest_atoms_Å": {"C": [1.98, 1.98, 1.99, 2.18]}, "guest_off_its_site_Å": 0.11, "largest_move_of_a_host_atom_Å": 0.19, "the_cell's_moment_μB": 2, "moment_on_the_guest_μB": 0.88, "highest_filled_orbital": {"eV": 0.42, "percent_on_the_guest": 12}, "lowest_empty_orbital": {"eV": 1.95, "percent_on_the_guest": 12}}, "-2": {"nearest_atoms_Å": {"C": [2.02, 2.04, 2.04, 2.05]}, "guest_off_its_site_Å": 0.01, "largest_move_of_a_host_atom_Å": 0.16, "the_cell's_moment_μB": 1, "moment_on_the_guest_μB": 0.82, "highest_filled_orbital": {"eV": 0.65, "percent_on_the_guest": 12}, "lowest_empty_orbital": {"eV": 3.37, "percent_on_the_guest": 4}}}}}, "structure": {"host": {"relaxed_in": "r²SCAN", "relaxed_by": "our DFT code", "cell": {"a": 4.357}, "sites": [["Si", "4a", 0, 0, 0], ["C", "4c", 0.25, 0.25, 0.25]], "starting_structure": "a measured one from the Crystallography Open Database"}, "defect_in_r²SCAN": {"supercell_vectors_Å": [[0.0, -4.357, 8.713], [8.713, 0.0, 4.357], [-4.357, 8.713, 0.0]], "the_16_nearest_atoms_from_the_guest_by_charge_Å": {"0": [["C", -1.16, -1.16, 1.16], ["C", 1.16, -1.16, -1.16], ["C", -1.16, 1.15, -1.16], ["C", 1.16, 1.16, 1.16], ["Si", 2.18, 2.18, -0.01], ["Si", -0.01, 2.18, 2.18], ["Si", 0.0, 2.18, -2.19], ["Si", 2.19, -0.01, 2.18], ["Si", -2.19, 0.0, 2.18], ["Si", -2.19, 2.18, 0.01], ["Si", 2.18, 0.0, -2.19], ["Si", 0.01, -2.19, 2.18], ["Si", 2.18, -2.19, 0.01], ["Si", -2.19, -2.19, -0.01], ["Si", -0.01, -2.19, -2.19], ["Si", -2.19, -0.01, -2.19]], "-1": [["C", -1.18, -1.08, 1.16], ["C", 1.18, -1.08, -1.17], ["C", 1.16, 1.19, 1.14], ["C", -1.16, 1.2, -1.15], ["Si", -0.02, -2.11, 2.17], ["Si", 0.01, -2.12, -2.17], ["Si", -2.18, -2.12, 0.01], ["Si", 2.18, -2.12, -0.02], ["Si", 2.18, 0.04, 2.17], ["Si", -2.18, 0.04, -2.18], ["Si", -2.19, 0.04, 2.18], ["Si", 0.0, 2.21, 2.17], ["Si", 2.19, 0.04, -2.19], ["Si", 0.0, 2.21, -2.18], ["Si", 2.18, 2.21, -0.01], ["Si", -2.18, 2.22, 0.0]], "-2": [["C", 1.18, 1.18, 1.14], ["C", 1.18, -1.17, -1.14], ["C", -1.18, -1.17, 1.15], ["C", -1.17, 1.19, -1.14], ["Si", 0.02, -2.16, -2.15], ["Si", -2.17, 0.03, -2.15], ["Si", 2.17, 0.01, 2.15], ["Si", -2.17, -0.02, 2.15], ["Si", -0.03, -2.17, 2.16], ["Si", 0.01, 2.17, 2.15], ["Si", 2.17, -0.02, -2.16], ["Si", -0.02, 2.18, -2.16], ["Si", -2.18, -2.17, 0.02], ["Si", 2.18, -2.18, -0.02], ["Si", 2.18, 2.18, 0.01], ["Si", -2.18, 2.19, -0.02]]}}}, "notes": {"on all the methods": ["Charges from +3 to −3 were calculated, in a supercell of 72 atoms whose images lie 9.7 Å apart. There, at one mean-value k-point, away from Γ, VASP relaxed 49 defect structures with PBEsol, and then, with r²SCAN, the best at each charge that the defect held. A relaxation stops, often at its first step in the second functional, once it is predicted to gain under 4 meV more in the first or 8 meV in the second (16 after its first step), and that gain is counted. One that runs out of steps may have up to 50 meV left. The size correction (after Kumagai and Oba) uses a static permittivity of 9.9. Of the structures in PBEsol, 28 began from random distortions, at charges of +2, +1, 0, −1 and −2. Where PBEsol left other forms near the best there, the lowest few were relaxed in r²SCAN too. That stage found no clearly lower state that is counted.", "Only the nearest neighbours are listed, so longer bonds may be left out.", "Every value leaves out spin–orbit coupling, which in r²SCAN hardly changes the host's gap.", "The host was relaxed with its symmetry kept. On a coarser k-mesh that both codes took, VASP's gap with the supercell's PAW files differs from our DFT code's in HSE06 by +0.004 eV (+0.2%), and in DD-RSH-CAM by +0.025 eV (+1.0%).", "DD-RSH-CAM's share of exact exchange comes from the electronic permittivity in r²SCAN, and wasn't made self-consistent. Fitted to the screening in the random-phase approximation on r²SCAN's bands, its inverse range is 1.45 Å⁻¹.", "The search can still miss a lower structure. In 91 settled defects of a random sample, twelve further random starting structures at each charge that they held lowered the least energy at some Fermi level by over 0.1 eV in 11, in r²SCAN's first supercell. The median of those falls was 0.4 eV (17% of the gap), and the largest 1.9 eV. Counting unstable charges too, 27 of 424 states fell by over 0.1 eV. This record's values include no such further random structures.", "To scale any error here, 0.1 eV is 4.5% of this crystal's gap in HSE06. The tests and other runs of ours that the methods' notes cite mostly used earlier builds of the programs."], "on r²SCAN": ["Aligned by the mean electrostatic potential, HSE06's valence-band top lies 0.49 eV below r²SCAN's, and its conduction-band bottom 0.01 eV above r²SCAN's, whose gap is 1.72 eV with the supercell's settings. Unless it is said below, a deep level stays put while those edges move, so its depth changes by that edge's shift.", "With r²SCAN, VASP also relaxed the states that are stable or nearly so in a larger supercell, of 144 atoms whose images lie 12.7 Å apart, and corrected them likewise. That changed their energies by −0.03 eV at 0, 0.00 eV at −1 and −0.04 eV at −2. The results include those changes, while the structures and the relaxation that follows a capture are the first cell's. Any other charge takes the change of the nearest one that was repeated. Counting from the valence-band top, the first cell alone gave (0/−1) at 1.56 eV.", "It isn't clear whether one of its orbitals shifts with a band edge from r²SCAN to HSE06, which leaves its donor level (between 1.68 and 2.23 eV below the conduction-band bottom) unsettled.", "At a charge of −2, with one unpaired electron and 48% of the atoms' spin on one Cu, it has 4 C at 2.02 Å, where Si had 4 C at 1.89 Å. At a charge of −1, with two unpaired electrons and 39% of the atoms' spin on one Cu, it has 4 C at 1.98 to 2.02 Å, where Si had 4 C at 1.89 Å. At a charge of 0, with three unpaired electrons and 33% of the atoms' spin on one Cu, it has 4 C at 2.01 Å, where Si had 4 C at 1.89 Å.", "At a charge of −1 the defect can capture a hole from the valence-band top, which frees 1.59 eV. The atoms then move, by 0.7 amu^½ Å in mass-weighted distance, and give 0.23 eV to phonons, so the emission peaks at 1.36 eV. Of that relaxation, 0.11 eV is the correction for the cell's size, mostly for the ions' polarisation beyond it. The motion and its forces are only those within the cell. By the forces that set off that motion, the phonons' mean energy is 77 meV, and so the Huang–Rhys factor is 3.0. That makes the band 0.31 eV wide at half its height in the cold, and 0.33 eV at 300 K. The two states' parabolas cross 2.0 eV up, which is the classical barrier to capture without light. Any error in HSE06's gap passes into these energies. Stiff modes rule the phonons' mean energy, so the Huang–Rhys factor is a lower bound. This isn't the light of a transition within Cu's own d or f shells, which wasn't calculated. In our tests of an earlier version of this method in GaN, emission peaks were 0.15 to 0.9 eV too low, or 4 to 26% of its gap.", "Where Cu has a partly filled d or f shell, its levels are less sure, since r²SCAN misplaces such a shell. That near the conduction-band bottom, and at so high a charge, (−1/−2) may not lie in the gap at all, given the error of the correction for the cell's size.", "These further numbers aren't settled. A state at a charge of +1 isn't counted, since a carrier is too loosely held for this method to be trusted on its energy. If it is counted, then by r²SCAN's own states, at +3, +2, +1, 0, −1, −2 and −3, (+1/0) lies 0.06 eV above the valence-band top. A carrier in a wide orbital is counted from its band edge there, and moves with it from r²SCAN to HSE06. The energy of so spread a hole depends on the cell. At its one k-point, the perfect crystal's highest filled level lies 0.10 eV below the valence-band top.", "These numbers aren't settled, and are only for information. With the Fermi level at the valence-band top, the formation energy came out at 5.58 eV at a charge of +3 and 5.07 eV at +2.", "The size correction reaches 2.2 eV in the first supercell, so the energy at a charge of −3 is less sure.", "The chemical potentials rest on energies at 0 K in r²SCAN, by our DFT code, of the elements, the host and any competing phases, each relaxed within its symmetry and searched for lower magnetic states in small cells. Those phases were picked from lists of known and predicted crystals by earlier calculations and learned potentials' estimates, so one may have been missed. Unmeasured cells that seem to be only the host with a little of the guest weren't counted."], "on HSE06": ["Our DFT code then relaxed the perfect cell and nine of the defect's structures in HSE06, on the same lattice. The perfect cell's atoms hardly moved. The valence-band top is the perfect cell's highest level, moved by HSE06's step from its k-point to the true top, and the gap of 2.2 eV is HSE06's by our DFT code.", "At each structure's end our DFT code searched for a lower electronic state, with the net spin free. The atoms were held in that search, so it can miss a state that is lower only once they have moved. For the states that count it found none more than 0.03 eV lower.", "At a charge of +1 the defect was also relaxed from this hybrid's state at a charge of 0, with a further hole put on another C nearby, which gave no clearly lower state with that hole trapped.", "With r²SCAN, VASP also relaxed the states that are stable or nearly so in a larger supercell, of 144 atoms whose images lie 12.7 Å apart, and corrected them likewise. That changed their energies by −0.03 eV at 0, 0.00 eV at −1 and −0.04 eV at −2. HSE06 wasn't run in that cell, and its energies at those charges are given the same changes. Any other charge takes the change of the nearest one that was repeated.", "As the Fermi level rises through the gap, the defect's charge goes from +1 to 0, then −1, then −2. (+1/0) lies 0.19 eV above the valence-band top and 2.04 eV below the conduction-band bottom. (0/−1) lies 1.37 eV above the valence-band top and 0.85 eV below the conduction-band bottom. (−1/−2) lies 1.95 eV above the valence-band top and 0.28 eV below the conduction-band bottom.", "Counting from the valence-band top, the study from r²SCAN's energies, in the same gap, has (0/−1) at 1.59 eV; (−1/−2) at 2.20 eV.", "At a charge of −2, with one unpaired electron and 48% of the atoms' spin on one Cu, it has 4 C at 2.03 Å, where Si had 4 C at 1.89 Å. At a charge of −1, with two unpaired electrons and 59% of the atoms' spin on one Cu and two C, it has 4 C at 1.99 to 2.04 Å, where Si had 4 C at 1.89 Å. At a charge of 0, with three unpaired electrons and 67% of the atoms' spin on one Cu and four C, it has 4 C at 2.01 Å, where Si had 4 C at 1.89 Å. At a charge of +1, with two unpaired electrons and 67% of the atoms' spin on one Cu and three C, it has 4 C at 2.01 Å, where Si had 4 C at 1.89 Å.", "The defect's own relaxation in HSE06 gained 0.03 eV at +3, 0.02 eV at +2, 0.01 eV at +1, 0.00 eV at 0, 0.01 eV at −1, 0.01 eV at −2 and 0.01 eV at −3.", "At a charge of −1 the defect can capture a hole from the valence-band top, which frees 1.37 eV. The atoms then move, by 0.8 amu^½ Å in mass-weighted distance, and give 0.26 eV to phonons, so the emission peaks at 1.12 eV. Of that relaxation, 0.11 eV is the correction for the cell's size, mostly for the ions' polarisation beyond it. The motion and its forces are only those within the cell. By the forces that set off that motion, the phonons' mean energy is 77 meV, and so the Huang–Rhys factor is 3.4. That makes the band 0.33 eV wide at half its height in the cold, and 0.35 eV at 300 K. The two states' parabolas cross 1.2 eV up, which is the classical barrier to capture without light. Any error in HSE06's gap passes into these energies. Stiff modes rule the phonons' mean energy, so the Huang–Rhys factor is a lower bound. This isn't the light of a transition within Cu's own d or f shells, which wasn't calculated. This hybrid's light, as it's calculated here, wasn't checked against measurement.", "Where Cu has a partly filled d or f shell, its levels are less sure, since its starting structures and spins come from semilocal functionals, and a hybrid too can misplace such a shell. That near the conduction-band bottom, and at so high a charge, (−1/−2) may not lie in the gap at all, given the error of the correction for the cell's size.", "The search can miss holes that are trapped on separate anions, and the hybrid was given a further start for them only where its notes say so, on one choice of atoms. So a state with several holes may lie lower than any here, by some tenths of an eV or more, which would move or add levels on the valence band's side.", "A further hole began with its spin parallel to the others. "], "on DD-RSH-CAM": ["Our DFT code then relaxed the perfect cell and nine of the defect's structures in DD-RSH-CAM, on the same lattice. The perfect cell's atoms hardly moved. The valence-band top is the perfect cell's highest level, moved by DD-RSH-CAM's step from its k-point to the true top, and the gap of 2.4 eV is DD-RSH-CAM's by our DFT code. DD-RSH-CAM's share of exact exchange falls from 100% at short range to 15% at long range, which is the inverse of the crystal's electronic permittivity, and is half way between at 0.3 Å.", "At each structure's end our DFT code searched for a lower electronic state, with the net spin free. The atoms were held in that search, so it can miss a state that is lower only once they have moved. For the states that count it found none more than 0.03 eV lower.", "At a charge of +1 the defect was also relaxed from this hybrid's state at a charge of 0, with a further hole put on another C nearby, which gave no clearly lower state with that hole trapped.", "With r²SCAN, VASP also relaxed the states that are stable or nearly so in a larger supercell, of 144 atoms whose images lie 12.7 Å apart, and corrected them likewise. That changed their energies by −0.03 eV at 0, 0.00 eV at −1 and −0.04 eV at −2. DD-RSH-CAM wasn't run in that cell, and its energies at those charges are given the same changes. Any other charge takes the change of the nearest one that was repeated.", "As the Fermi level rises through the gap, the defect's charge goes from +1 to 0, then −1, then −2. (+1/0) lies 0.29 eV above the valence-band top and 2.16 eV below the conduction-band bottom. (0/−1) lies 1.31 eV above the valence-band top and 1.14 eV below the conduction-band bottom. (−1/−2) lies 1.79 eV above the valence-band top and 0.65 eV below the conduction-band bottom.", "Counting from the valence-band top, the study from r²SCAN's energies, in HSE06's gap of 2.2 eV, has (0/−1) at 1.59 eV; (−1/−2) at 2.20 eV. That puts (0/−1) 0.64 eV and (−1/−2) 0.03 eV below HSE06's conduction-band bottom.", "At a charge of −2, with one unpaired electron and 82% of the atoms' spin on one Cu, it has 4 C at 2.02 to 2.05 Å, where Si had 4 C at 1.89 Å. At a charge of −1, with two unpaired electrons and 64% of the atoms' spin on one Cu and one C, it has 4 C at 1.98 to 2.18 Å, where Si had 4 C at 1.89 Å. At a charge of 0, with three unpaired electrons and 68% of the atoms' spin on one Cu and four C, it has 4 C at 2.02 Å, where Si had 4 C at 1.89 Å. At a charge of +1, with two unpaired electrons and 67% of the atoms' spin on one Cu and three C, it has 4 C at 2.03 Å, where Si had 4 C at 1.89 Å.", "The defect's own relaxation in DD-RSH-CAM gained 0.09 eV at +3, 0.05 eV at +2, 0.04 eV at +1, 0.01 eV at 0, 0.10 eV at −1, 0.03 eV at −2 and 0.02 eV at −3.", "At a charge of −1 the defect can capture a hole from the valence-band top, which frees 1.31 eV. The atoms then move, by 1.1 amu^½ Å in mass-weighted distance, and give 0.33 eV to phonons, so the emission peaks at 0.98 eV. Of that relaxation, 0.10 eV is the correction for the cell's size, mostly for the ions' polarisation beyond it. The motion and its forces are only those within the cell. By the forces that set off that motion, the phonons' mean energy is 72 meV, and so the Huang–Rhys factor is 4.6. That makes the band 0.36 eV wide at half its height in the cold, and 0.38 eV at 300 K. The two states' parabolas cross 0.73 eV up, which is the classical barrier to capture without light. Any error in DD-RSH-CAM's gap passes into these energies. Stiff modes rule the phonons' mean energy, so the Huang–Rhys factor is a lower bound. This isn't the light of a transition within Cu's own d or f shells, which wasn't calculated. This hybrid's light, as it's calculated here, wasn't checked against measurement.", "Where Cu has a partly filled d or f shell, its levels are less sure, since its starting structures and spins come from semilocal functionals, and a hybrid too can misplace such a shell.", "The search can miss holes that are trapped on separate anions, and the hybrid was given a further start for them only where its notes say so, on one choice of atoms. So a state with several holes may lie lower than any here, by some tenths of an eV or more, which would move or add levels on the valence band's side.", "A further hole began with its spin parallel to the others. "]}, "run_times": ["HSE06 single point, with a search for lower states, in our DFT code (72 atoms): 85 s on 8 vCPUs (AMD EPYC).", "HSE06 relaxation, with a search for lower states, in our DFT code, 2 runs (72 atoms): 34 to 2,552 s each on 8 vCPUs (AMD EPYC, Intel Xeon).", "HSE06 band edges of the host in our DFT code (2 atoms): 5 s on 16 vCPUs (AMD EPYC).", "HSE06 relaxation, with a search for lower states, in our DFT code, 8 runs (72 atoms): 17 to 40 s each on one H200.", "DD-RSH-CAM single point, with a search for lower states, in our DFT code (72 atoms): 107 s on 8 vCPUs (AMD EPYC).", "DD-RSH-CAM relaxation, with a search for lower states, in our DFT code, 2 runs (72 atoms): 48 to 5,407 s each on 8 vCPUs (AMD EPYC, Intel Xeon).", "DD-RSH-CAM band edges of the host in our DFT code (2 atoms): 7 s on 16 vCPUs (AMD EPYC).", "DD-RSH-CAM relaxation, with a search for lower states, in our DFT code, 8 runs (72 atoms): 19 to 69 s each on one H200.", "HSE06 single point, with a search for lower states, in our DFT code (72 atoms): 10 s on one H200.", "DD-RSH-CAM single point, with a search for lower states, in our DFT code (72 atoms): 23 s on one H200.", "HSE06 single point of a reference in our DFT code, 2 runs (1 to 2 atoms): 7 to 20 s each on 8 vCPUs (AMD EPYC).", "r²SCAN single point, with a search for lower states, in our DFT code, 4 runs (72 atoms): 24 to 82 s each on 8 vCPUs (AMD EPYC, Intel Xeon).", "r²SCAN single point of a reference in our DFT code, 2 runs (1 to 2 atoms): 3 to 4 s each on 8 vCPUs (AMD EPYC)."]}